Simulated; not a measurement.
{"formula": "K2InP2S7", "space_group": "C2/m", "property": "electric field gradients and quadrupole couplings", "method": {"name": "r²SCAN+rVV10", "program": "dft", "known_error": "In our tests on 74 crystals, 83 quadrupole couplings of various elements lay typically 10% from the measured ones, and within 25% four times in five, though small ones can be far off."}, "notes": ["The gradients are for atoms at rest. Vzz is the tensor's principal value of largest size. A coupling is the size of eQVzz/h, for the isotope's tabulated quadrupole moment Q (Stone, IAEA, INDC(NDS)-0833, 2021). A site's number counts its element's sites in the structure's order.", "Spin–orbit coupling is left out, which can move the gradients at and beside In. In our tests it moved some heavy elements' by next to nothing, and Bi's in Bi₂Se₃ by over half.", "The remaining notes are on the crystal's structure and ground state.", "The gap in r²SCAN+rVV10 is typically 20 to 30% too narrow, by our tests."], "caution": "Some of these results are doubtful; see the notes after them.", "values": {"sites": {"K": {"Vzz_1e21_V_per_m2": 0.46, "asymmetry": 0.74, "isotope": "39K", "quadrupole_coupling_size_MHz": 0.669, "highest_NQR_line_MHz": 0.364}, "In": {"Vzz_1e21_V_per_m2": -6.78, "asymmetry": 0.36, "Vzz_axis": "along c (towards a neighbouring S)", "isotope": "115In", "quadrupole_coupling_size_MHz": 127, "highest_NQR_line_MHz": 20.9}, "P1": {"Vzz_1e21_V_per_m2": -2.22, "asymmetry": 0.65}, "P2": {"Vzz_1e21_V_per_m2": -2.85, "asymmetry": 0.59}, "S1": {"Vzz_1e21_V_per_m2": 18.7, "asymmetry": 0.12, "isotope": "33S", "quadrupole_coupling_size_MHz": 31.5, "highest_NQR_line_MHz": 15.8}, "S2": {"Vzz_1e21_V_per_m2": 19.6, "asymmetry": 0.06, "isotope": "33S", "quadrupole_coupling_size_MHz": 32.9, "highest_NQR_line_MHz": 16.5}, "S3": {"Vzz_1e21_V_per_m2": 16.0, "asymmetry": 0.02, "isotope": "33S", "quadrupole_coupling_size_MHz": 26.9, "highest_NQR_line_MHz": 13.5}, "S4": {"Vzz_1e21_V_per_m2": 17.2, "asymmetry": 0.62, "isotope": "33S", "quadrupole_coupling_size_MHz": 28.8, "highest_NQR_line_MHz": 15.3}, "S5": {"Vzz_1e21_V_per_m2": 16.5, "asymmetry": 0.89, "isotope": "33S", "quadrupole_coupling_size_MHz": 27.6, "highest_NQR_line_MHz": 15.5}}}, "structure": {"cell": {"a": 14.069, "b": 10.632, "c": 8.605, "beta": 109.15}, "sites": [["K", "8j", 0.1713, 0.2157, 0.6592], ["In", "4g", 0, 0.3116, 0], ["P", "4i", 0.0625, 0, 0.9419], ["P", "4i", 0.3893, 0, 0.6801], ["S", "4i", 0.006, 0, 0.6989], ["S", "4i", 0.267, 0, 0.4805], ["S", "4i", 0.3575, 0, 0.9032], ["S", "8j", 0.029, 0.3378, 0.3077], ["S", "8j", 0.1467, 0.1563, 0.0374]], "relaxed_in": "r²SCAN+rVV10", "starting_structure": "a measured one from the Crystallography Open Database"}, "ground_state": {"method": "r²SCAN+rVV10", "program": "dft", "energy_above_hull_meV_per_atom": 0, "magnetic_order": "none"}, "notes_on_the_results": {"notes": ["By Löwdin's projections, In's p orbital along the axis of Vzz holds 0.54 electrons, and the two across it 0.51 each on average. These counts move charge from anions to cations, so they compare only between sites with like neighbours, and to about 0.03 electron. In our tests an imbalance of under 0.2 electron followed the gradient poorly.", "Where the asymmetry is near 1, Vzz's sign and axis say little."]}, "run_times": {"this_property": ["r²SCAN+rVV10 single point with electric field gradients (24 atoms, 75 k-points): 15 s on 16 vCPUs (AMD EPYC).", "r²SCAN+rVV10 single point (24 atoms, 75 k-points): 21 s on 16 vCPUs (AMD EPYC).", "Together these used 9.6 vCPU-minutes."]}}